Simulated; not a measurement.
{"formula": "Ca4PtGa3", "space_group": "Pmm2", "property": "electric field gradients and quadrupole couplings", "method": {"name": "r²SCAN", "program": "dft", "known_error": "These runs use's own PAW data, which differ from the ground state's."}, "notes": ["The gradients are for atoms at rest. Vzz is the tensor's principal value of largest size. A coupling is the size of eQVzz/h, for the isotope's tabulated quadrupole moment Q (Stone, IAEA, INDC(NDS)-0833, 2021). A site's number counts its element's sites in the structure's order.", "Spin–orbit coupling is left out, which can move the gradients at and beside Pt. In our tests it moved some heavy elements' by next to nothing, and Bi's in Bi₂Se₃ by over half.", "We haven't compared a gradient at Pt with measurement, so the known error doesn't cover it."], "caution": "Some of these results are doubtful; see the notes after them.", "structure": {"cell": {"a": 4.233, "b": 4.323, "c": 11.084}, "sites": [["Ca", "1a", 0, 0, 0], ["Ca", "1b", 0, 0.5, 0.2962], ["Ca", "1c", 0.5, 0, 0.5157], ["Ca", "1d", 0.5, 0.5, 0.7954], ["Pt", "1a", 0, 0, 0.7099], ["Ga", "1b", 0, 0.5, 0.5946], ["Ga", "1c", 0.5, 0, 0.22], ["Ga", "1d", 0.5, 0.5, 0.0835]], "relaxed_in": "r²SCAN", "starting_structure": "a calculated one from the Alexandria database"}, "values": {"sites": {"Ca1": {"Vzz_1e21_V_per_m2": 0.79, "asymmetry": 0.13, "isotope": "43Ca", "quadrupole_coupling_size_MHz": 0.781, "highest_NQR_line_MHz": 0.167}, "Ca2": {"Vzz_1e21_V_per_m2": -0.7, "asymmetry": 0.04, "isotope": "43Ca", "quadrupole_coupling_size_MHz": 0.695, "highest_NQR_line_MHz": 0.149}, "Ca3": {"Vzz_1e21_V_per_m2": 0.99, "asymmetry": 0.38, "isotope": "43Ca", "quadrupole_coupling_size_MHz": 0.974, "highest_NQR_line_MHz": 0.206}, "Ca4": {"Vzz_1e21_V_per_m2": 1.52, "asymmetry": 0.65, "isotope": "43Ca", "quadrupole_coupling_size_MHz": 1.5, "highest_NQR_line_MHz": 0.307}, "Pt": {"Vzz_1e21_V_per_m2": -21.2, "asymmetry": 0.86, "Vzz_axis": "along b"}, "Ga1": {"Vzz_1e21_V_per_m2": 6.68, "asymmetry": 0.3, "isotope": "69Ga", "quadrupole_coupling_size_MHz": 27.6, "highest_NQR_line_MHz": 14.0}, "Ga2": {"Vzz_1e21_V_per_m2": 6.09, "asymmetry": 0.11, "isotope": "69Ga", "quadrupole_coupling_size_MHz": 25.2, "highest_NQR_line_MHz": 12.6}, "Ga3": {"Vzz_1e21_V_per_m2": 6.03, "asymmetry": 0.07, "isotope": "69Ga", "quadrupole_coupling_size_MHz": 24.9, "highest_NQR_line_MHz": 12.5}}}, "ground_state": {"method": "r²SCAN", "program": "dft", "energy_above_hull_meV_per_atom": 27, "magnetic_order": "none"}, "notes_on_the_results": {"notes": ["By Löwdin's projections in the DFT code, Pt's d orbitals hold 9.15 electrons, and dxy + dx²−y² − (dxz + dyz)/2 − dz² is +0.11, with z along the axis of Vzz. These counts move charge from anions to cations, so they compare only between sites with like neighbours, and to about 0.03 electron. A positive imbalance makes Vzz more positive, but uneven p orbitals, which aren't counted, often outweigh it.", "The gradient at Pt is what is left of large parts that cancel.", "At Ca1, Ca2, Ca3, Ca4, Ga1, Ga2 and Ga3, a coarser mesh of k-points may change the gradient by up to a quarter, or by 0.04 × 10²¹ V/m² where it is small.", "Where the asymmetry is near 1, Vzz's sign and axis say little."]}, "run_times": {"this_property": ["r²SCAN single point with electric field gradients (8 atoms, 1,960 k-points): 2.5 min on 4 vCPUs (Intel Xeon).", "r²SCAN single point with electric field gradients on a coarser k-mesh as a check (8 atoms, 968 k-points): 92 s on 4 vCPUs (Intel Xeon).", "r²SCAN single point (8 atoms, 432 k-points): 41 s on 4 vCPUs (AMD EPYC).", "Together these used 19 vCPU-minutes."]}}